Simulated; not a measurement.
{"formula": "CuFeBr2Cl2", "space_group": "P1", "property": "altermagnetism and spin splitting", "method": {"name": "r²SCAN+U+rVV10 (U = 2.5 eV on Fe)", "program": "dft", "known_error": "Its classing of a given order agreed with a second analysis for all 137 antiferromagnets in our tests, so it is as sure as the calculated order and structure."}, "notes": ["These values belong to the calculated collinear order, which may well not be the real one, and another order would have others.", "The remaining notes are on the crystal's structure and ground state.", "r²SCAN binds monovalent Cu in halides too weakly against divalent Cu and the metal, by 0.3 to 0.5 eV for each Cu atom in our tests against measurement. So it makes the real CuCl, CuBr and CuI unstable, and halides with less Cu too stable.", "In our tests on five chlorides and bromides, the gap in r²SCAN with a U was up to 1.5 eV too narrow.", "r²SCAN+U+rVV10 can choose the wrong magnetic order, or give one to a crystal that really has none."], "structure": {"cell": {"a": 5.421, "b": 5.423, "c": 6.444, "alpha": 114.19, "beta": 114.29, "gamma": 90.13}, "sites": [["Cu", "1a", 0, 0, 0], ["Fe", "1a", 0.2383, 0.7645, 0.4999], ["Br", "1a", 0.3803, 0.3944, 0.2492], ["Br", "1a", 0.6171, 0.1455, 0.7493], ["Cl", "1a", 0.1272, 0.6439, 0.7477], ["Cl", "1a", 0.8809, 0.8807, 0.2518]], "relaxed_in": "r²SCAN+U+rVV10 (U = 2.5 eV on Fe)", "starting_structure": "a calculated one from the Open Quantum Materials Database"}, "values": {"is_altermagnet": false, "largest_spin_moment_within_a_sphere_μB": 3.79}, "ground_state": {"method": "r²SCAN+U+rVV10", "program": "dft", "energy_above_hull_meV_per_atom": 92, "magnetic_order": "antiferromagnetic"}, "notes_on_the_results": {"notes": ["In the calculated order, spins are parallel out to 5.42 Å, and opposed in all of the Fe–Fe pairs at 6.44 Å and in all at 6.50 Å. The real crystal's pattern can be another.", "It isn't an altermagnet, since a translation takes one spin's atoms to the other's, which makes the two spins' bands the same at every k-point. None of the orders that were searched is one."]}}